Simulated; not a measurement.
{"material": "amorphous Zr₁O₁.₄₅N₀.₃₆ on InGaSb₂", "family": "amorphous insulators on silicon, germanium and other cubic channels", "design": {"channel": "InGaSb2", "host": "Zr", "guest": null, "share": 0.4, "nitrogen": 0.2}, "what": "one periodic stack of amorphous Zr₁O₁.₄₅N₀.₃₆ and InGaSb₂(001), with two interfaces", "formula": "Ga24In24Zr59N24O94Sb40", "method": "A stack is periodic, with two abrupt interfaces on InGaSb₂(001), and has no native oxide, interlayer, hydrogen or fixed charge. Both of the channel's faces end in Ga and In. The insulator has just enough extra anions to take the electrons of the faces' cut bonds. The channel is an unstrained, ordered cell of eight atoms, and not a random alloy. The insulator was melted and quenched between the faces by the learned potential PET-MAD, with every mass set to 25 u, under restraints that keep the channel whole, its back bonds free of anions, the anions apart and the film unpolarised. Then r²SCAN relaxed it for up to about eight steps at one k-point, with the channel's inner planes held, and lined up the two sides by the potentials at their atoms. The insulator's edges are medians over 6 cells of the glass alone, which PET-MAD quenched and r²SCAN relaxed. They are from PBE0 with 1/ε∞ of exact exchange, in one snapshot of PET-MAD's zero-point and 300 K vibrations. The channel's edges are HSE06's at r²SCAN's lattice, with the valence edge raised as spin–orbit coupling raises r²SCAN's. The code is our DFT code, but for the channel's lattice and spin–orbit shift and the glass's ε∞, which are VASP's.", "check_against_measurements": {"summary": "This method failed its check, against internal photoemission from one group on 12 channels and photoemission from seven groups on silicon. Between channels, a change in the insulator's conduction edge over the channel's valence edge was 0.68 eV off (root mean square), where 0.5 was allowed and predicting no change gives 0.70. A change of insulator was 0.69 eV off for electrons, against 0.64, and 0.87 for holes, against 0.92. Without silica, both were about twice as far off as predicting no change. Against internal photoemission, the conduction edges of insulators other than silica lay 0.5 eV too low on silicon, on average, and 0.5 eV too high on germanium. Barriers for holes were 0.7 eV too high on average, and Al₂O₃'s and HfO₂'s on silicon 0.9 to 2.3 eV too high. Nine of the alloy channels weren't compared, SiGe among them. The channel's gap, which the barrier for electrons subtracts, is unchecked, as are the density, the permittivity and the bonds.", "properties": {}}, "caveats": ["The potential feels no long-range field, and it sets where the ions near the interface end up, and so the interface's dipole. Melting eight pairs again in r²SCAN moved their mean barriers by up to 0.7 eV, and the standard errors leave that out.", "A stack has a gap if r²SCAN gives it over 0.3 eV at its one k-point. The others are averaged in, and the mean is unsound if they are the majority.", "By our own rule, a cell is partly crystallised if its cations' strongest Bragg peak is over half a perfect crystal's. Glassy ones have 0.15 to 0.4 of it, and some lie between.", "The hybrid's gaps of these glasses can miss those of real films by about 2 eV either way. Silica's is 9.9 eV against a measured 8.9 (Afanas'ev and Stesmans, 2000)."], "caution": "Some of these results are doubtful; see the notes after them.", "this_stack": {"electron_barrier_ev": 2.034, "hole_barrier_ev": 1.984, "r2scan_gap_at_one_k_point_ev": 0.974}, "mean_of_all_stacks": {"electron_barrier_ev": 2.057, "hole_barrier_ev": 1.962, "percent_with_a_gap": 100.0}, "partly_crystallised": false, "strongest_bragg_peak_of_the_cations": 0.208, "mean_atom_of_the_channel_faces": {"bonds_to_insulator_anions": 1.938, "bonds_to_insulator_cations": 0.312, "bonds_along_the_face": 0.0, "share_with_under_four_bonds": 0.188}, "largest_force_left_ev_angstrom": 0.328, "quench_ps": 13.8, "structure_from_learned_potential": {"lattice_angstrom": [[12.697, 0.0, 0.0], [0.0, 12.697, 0.0], [0.0, 0.0, 32.797]], "sites_fractional": [["Ga", 0.9823, 0.9993, 0.479], ["In", 0.2887, 0.3046, 0.4907], ["Ga", 0.9779, 0.4807, 0.484], ["In", 0.2578, 0.7576, 0.4862], ["Ga", 0.517, 0.0307, 0.4834], ["In", 0.7279, 0.2526, 0.4984], ["Ga", 0.4746, 0.4898, 0.483], ["In", 0.7485, 0.7658, 0.4727], ["Sb", 0.114, 0.3684, 0.4398], ["Sb", 0.3785, 0.1409, 0.4389], ["Sb", 0.1105, 0.8703, 0.4375], ["Sb", 0.3799, 0.6293, 0.4323], ["Sb", 0.6099, 0.3706, 0.4391], ["Sb", 0.8701, 0.1401, 0.4366], ["Sb", 0.6085, 0.8904, 0.4304], ["Sb", 0.8846, 0.6244, 0.4354], ["Ga", 0.9946, 0.2458, 0.3874], ["In", 0.248, 0.0002, 0.3899], ["Ga", 0.0025, 0.7507, 0.3862], ["In", 0.2454, 0.4979, 0.388], ["Ga", 0.5003, 0.2497, 0.3874], ["In", 0.756, 0.0074, 0.3861], ["Ga", 0.4976, 0.75, 0.3855], ["In", 0.7437, 0.4939, 0.3884], ["Sb", 0.1164, 0.125, 0.3388], ["Sb", 0.3836, 0.375, 0.3388], ["Sb", 0.1164, 0.625, 0.3388], ["Sb", 0.3836, 0.875, 0.3388], ["Sb", 0.6164, 0.125, 0.3388], ["Sb", 0.8836, 0.375, 0.3388], ["Sb", 0.6164, 0.625, 0.3388], ["Sb", 0.8836, 0.875, 0.3388], ["Ga", 0.0, 0.0, 0.2904], ["In", 0.25, 0.25, 0.2904], ["Ga", 0.0, 0.5, 0.2904], ["In", 0.25, 0.75, 0.2904], ["Ga", 0.5, 0.0, 0.2904], ["In", 0.75, 0.25, 0.2904], ["Ga", 0.5, 0.5, 0.2904], ["In", 0.75, 0.75, 0.2904], ["Sb", 0.1164, 0.375, 0.242], ["Sb", 0.3836, 0.125, 0.242], ["Sb", 0.1164, 0.875, 0.242], ["Sb", 0.3836, 0.625, 0.242], ["Sb", 0.6164, 0.375, 0.242], ["Sb", 0.8836, 0.125, 0.242], ["Sb", 0.6164, 0.875, 0.242], ["Sb", 0.8836, 0.625, 0.242], ["Ga", 0.0, 0.25, 0.1936], ["In", 0.25, 0.0, 0.1936], ["Ga", 0.0, 0.75, 0.1936], ["In", 0.25, 0.5, 0.1936], ["Ga", 0.5, 0.25, 0.1936], ["In", 0.75, 0.0, 0.1936], ["Ga", 0.5, 0.75, 0.1936], ["In", 0.75, 0.5, 0.1936], ["Sb", 0.1164, 0.125, 0.1452], ["Sb", 0.3836, 0.375, 0.1452], ["Sb", 0.1164, 0.625, 0.1452], ["Sb", 0.3836, 0.875, 0.1452], ["Sb", 0.6164, 0.125, 0.1452], ["Sb", 0.8836, 0.375, 0.1452], ["Sb", 0.6164, 0.625, 0.1452], ["Sb", 0.8836, 0.875, 0.1452], ["Ga", 0.0026, 0.9976, 0.0957], ["In", 0.2621, 0.2371, 0.0959], ["Ga", 0.0052, 0.4976, 0.0966], ["In", 0.2504, 0.7515, 0.0926], ["Ga", 0.4957, 0.9965, 0.0949], ["In", 0.7595, 0.244, 0.0961], ["Ga", 0.5062, 0.4953, 0.0967], ["In", 0.7489, 0.7511, 0.0967], ["Sb", 0.1405, 0.3743, 0.0484], ["Sb", 0.384, 0.1108, 0.0415], ["Sb", 0.1253, 0.8906, 0.0421], ["Sb", 0.3958, 0.6151, 0.0433], ["Sb", 0.6279, 0.372, 0.0495], ["Sb", 0.8949, 0.1238, 0.0459], ["Sb", 0.6224, 0.8831, 0.0452], ["Sb", 0.8768, 0.6141, 0.0512], ["Ga", 0.0434, 0.2309, 0.0031], ["In", 0.2341, 0.0271, 0.9782], ["Ga", 0.955, 0.7874, 0.0174], ["In", 0.3292, 0.4229, 0.0038], ["Ga", 0.52, 0.24, 0.0011], ["In", 0.7398, 0.0297, 0.9931], ["Ga", 0.5662, 0.7026, 0.0088], ["In", 0.7501, 0.4938, 0.9948], ["Zr", 0.0878, 0.7145, 0.577], ["O", 0.4429, 0.1297, 0.8133], ["O", 0.2188, 0.6676, 0.7619], ["O", 0.0387, 0.3066, 0.698], ["Zr", 0.5254, 0.2733, 0.8215], ["N", 0.8762, 0.1112, 0.8372], ["O", 0.6151, 0.6167, 0.6767], ["N", 0.8824, 0.9732, 0.5211], ["O", 0.1541, 0.7969, 0.8224], ["O", 0.0225, 0.251, 0.8957], ["O", 0.1734, 0.6522, 0.5287], ["O", 0.5088, 0.7869, 0.5961], ["Zr", 0.3404, 0.0594, 0.6529], ["O", 0.1642, 0.7238, 0.6795], ["O", 0.6462, 0.1928, 0.6023], ["O", 0.8254, 0.393, 0.6965], ["O", 0.448, 0.1334, 0.6112], ["Zr", 0.5655, 0.0792, 0.5681], ["Zr", 0.2775, 0.6126, 0.7086], ["O", 0.2981, 0.0069, 0.7537], ["N", 0.1983, 0.291, 0.6366], ["Zr", 0.877, 0.6501, 0.8367], ["Zr", 0.5667, 0.6919, 0.5475], ["Zr", 0.3073, 0.3242, 0.5907], ["O", 0.0291, 0.4528, 0.8996], ["O", 0.6427, 0.6202, 0.9745], ["O", 0.4718, 0.3394, 0.5929], ["Zr", 0.471, 0.4035, 0.7313], ["Zr", 0.0076, 0.6709, 0.679], ["O", 0.0287, 0.0886, 0.6775], ["Zr", 0.4551, 0.5482, 0.8579], ["O", 0.7098, 0.9808, 0.7722], ["Zr", 0.9943, 0.8608, 0.7801], ["Zr", 0.9632, 0.4075, 0.7413], ["Zr", 0.3199, 0.5813, 0.5538], ["N", 0.4133, 0.5571, 0.736], ["Zr", 0.0278, 0.3889, 0.841], ["O", 0.5203, 0.0282, 0.9073], ["O", 0.7981, 0.9983, 0.6773], ["Zr", 0.2666, 0.8601, 0.782], ["O", 0.2866, 0.946, 0.8359], ["O", 0.3869, 0.7973, 0.7483], ["Zr", 0.191, 0.4914, 0.902], ["N", 0.4146, 0.3934, 0.8365], ["Zr", 0.6831, 0.6392, 0.9094], ["O", 0.7648, 0.2542, 0.91], ["Zr", 0.4696, 0.667, 0.7747], ["Zr", 0.5105, 0.6699, 0.6387], ["N", 0.1821, 0.5002, 0.8385], ["O", 0.6198, 0.1583, 0.9716], ["O", 0.6744, 0.7995, 0.9368], ["O", 0.1843, 0.9585, 0.6693], ["N", 0.4781, 0.9735, 0.5341], ["Zr", 0.6526, 0.1414, 0.9111], ["N", 0.3353, 0.306, 0.7528], ["O", 0.7902, 0.1824, 0.7579], ["O", 0.8638, 0.8196, 0.8234], ["O", 0.8983, 0.9885, 0.6036], ["Zr", 0.7085, 0.2975, 0.7283], ["O", 0.2516, 0.914, 0.5233], ["Zr", 0.6974, 0.4003, 0.8883], ["O", 0.5131, 0.0162, 0.7506], ["Zr", 0.3808, 0.0458, 0.8734], ["O", 0.9921, 0.5406, 0.7129], ["O", 0.6686, 0.3551, 0.8264], ["Zr", 0.3916, 0.1452, 0.7456], ["Zr", 0.0319, 0.1239, 0.8096], ["N", 0.0302, 0.6139, 0.6213], ["O", 0.576, 0.5083, 0.8966], ["N", 0.2983, 0.9713, 0.6002], ["O", 0.5845, 0.7848, 0.7632], ["O", 0.8109, 0.3886, 0.7724], ["O", 0.9453, 0.9013, 0.9043], ["O", 0.9927, 0.7015, 0.7782], ["O", 0.1071, 0.8553, 0.6039], ["O", 0.459, 0.1382, 0.688], ["O", 0.776, 0.7967, 0.6164], ["O", 0.3577, 0.5043, 0.9052], ["N", 0.2385, 0.469, 0.5881], ["Zr", 0.8315, 0.8397, 0.9399], ["Zr", 0.0562, 0.7128, 0.9194], ["O", 0.9518, 0.7351, 0.9637], ["O", 0.4581, 0.5721, 0.593], ["Zr", 0.7836, 0.8296, 0.6776], ["O", 0.6574, 0.6096, 0.5939], ["O", 0.0739, 0.0726, 0.5182], ["N", 0.5561, 0.2711, 0.759], ["O", 0.8337, 0.6534, 0.666], ["O", 0.8274, 0.7113, 0.8959], ["Zr", 0.0407, 0.226, 0.6415], ["O", 0.8711, 0.2306, 0.5331], ["N", 0.8858, 0.2018, 0.6121], ["Zr", 0.4022, 0.3397, 0.9086], ["O", 0.2579, 0.1502, 0.6978], ["O", 0.4473, 0.3555, 0.676], ["Zr", 0.3796, 0.8637, 0.5588], ["Zr", 0.709, 0.5061, 0.7964], ["O", 0.1355, 0.8861, 0.749], ["Zr", 0.1299, 0.4617, 0.6317], ["O", 0.5741, 0.7225, 0.8774], ["Zr", 0.832, 0.031, 0.7375], ["O", 0.1536, 0.8272, 0.9152], ["O", 0.6957, 0.0004, 0.5869], ["N", 0.4301, 0.3279, 0.97], ["O", 0.9688, 0.2773, 0.7973], ["Zr", 0.5905, 0.4484, 0.5793], ["O", 0.2326, 0.3451, 0.9209], ["O", 0.0257, 0.665, 0.8622], ["O", 0.6954, 0.9139, 0.8426], ["O", 0.7722, 0.6527, 0.7838], ["O", 0.3734, 0.7041, 0.6673], ["Zr", 0.0274, 0.956, 0.6403], ["N", 0.7543, 0.5474, 0.8535], ["O", 0.8176, 0.4897, 0.6125], ["O", 0.9753, 0.5132, 0.806], ["Zr", 0.6007, 0.8842, 0.8905], ["Zr", 0.1712, 0.1955, 0.9028], ["N", 0.2131, 0.4773, 0.6863], ["N", 0.8419, 0.8509, 0.7385], ["O", 0.016, 0.9515, 0.8314], ["O", 0.1575, 0.6087, 0.9389], ["Zr", 0.1393, 0.0436, 0.7263], ["O", 0.7069, 0.366, 0.5519], ["N", 0.7439, 0.995, 0.9179], ["O", 0.3937, 0.9179, 0.6733], ["O", 0.6392, 0.4487, 0.7259], ["O", 0.2639, 0.7306, 0.5941], ["Zr", 0.9441, 0.0988, 0.5571], ["O", 0.1297, 0.0909, 0.8578], ["Zr", 0.2052, 0.323, 0.7103], ["O", 0.1644, 0.2869, 0.84], ["O", 0.5564, 0.2825, 0.8927], ["Zr", 0.7367, 0.8151, 0.7825], ["N", 0.7034, 0.7743, 0.5327], ["O", 0.8655, 0.3617, 0.8585], ["N", 0.3602, 0.4434, 0.5166], ["O", 0.006, 0.3692, 0.6115], ["O", 0.144, 0.1603, 0.766], ["N", 0.4053, 0.7189, 0.5257], ["O", 0.8484, 0.8815, 0.9987], ["Zr", 0.7653, 0.1124, 0.6312], ["Zr", 0.5367, 0.2481, 0.6462], ["Zr", 0.2082, 0.0497, 0.5556], ["O", 0.4931, 0.932, 0.8423], ["Zr", 0.867, 0.3586, 0.5775], ["O", 0.386, 0.6644, 0.8251], ["O", 0.6093, 0.1364, 0.5127], ["O", 0.928, 0.454, 0.5334], ["Zr", 0.1518, 0.9302, 0.8697], ["Zr", 0.2585, 0.3729, 0.8064], ["O", 0.6256, 0.8451, 0.6841], ["Zr", 0.9126, 0.3478, 0.9233], ["Zr", 0.1173, 0.6351, 0.8069], ["O", 0.267, 0.2064, 0.5482], ["Zr", 0.5827, 0.0246, 0.8078], ["O", 0.5582, 0.5539, 0.8047], ["O", 0.3447, 0.2009, 0.8846], ["Zr", 0.5027, 0.8855, 0.7188], ["O", 0.1322, 0.3948, 0.7623], ["O", 0.683, 0.2038, 0.6779], ["O", 0.6467, 0.1472, 0.8399], ["N", 0.2557, 0.0238, 0.9141], ["Zr", 0.8111, 0.2478, 0.8188], ["N", 0.7856, 0.4703, 0.9337], ["O", 0.9281, 0.7429, 0.5639], ["O", 0.9597, 0.8303, 0.6682], ["O", 0.1323, 0.1617, 0.9661], ["Zr", 0.7272, 0.5018, 0.6701], ["Zr", 0.8017, 0.8838, 0.5624], ["O", 0.0847, 0.0932, 0.597], ["Zr", 0.8332, 0.6494, 0.6015], ["O", 0.6331, 0.4043, 0.6375], ["Zr", 0.8554, 0.967, 0.86], ["Zr", 0.2597, 0.8232, 0.6453], ["N", 0.9812, 0.0255, 0.7576], ["O", 0.9449, 0.3143, 0.9791], ["O", 0.5709, 0.542, 0.5227]]}, "structure_after_r2scan": {"lattice_angstrom": [[12.697, 0.0, 0.0], [0.0, 12.697, 0.0], [0.0, 0.0, 32.797]], "sites_fractional": [["Ga", 0.9649, 0.9944, 0.4801], ["In", 0.2839, 0.3008, 0.4899], ["Ga", 0.9771, 0.4807, 0.4825], ["In", 0.2561, 0.7544, 0.4879], ["Ga", 0.512, 0.0291, 0.4848], ["In", 0.7158, 0.2584, 0.5004], ["Ga", 0.473, 0.4905, 0.4814], ["In", 0.7687, 0.7839, 0.4829], ["Sb", 0.1125, 0.3675, 0.439], ["Sb", 0.379, 0.1405, 0.4385], ["Sb", 0.1054, 0.8692, 0.4401], ["Sb", 0.3802, 0.6332, 0.432], ["Sb", 0.6089, 0.3728, 0.4385], ["Sb", 0.8658, 0.1437, 0.4377], ["Sb", 0.6149, 0.8868, 0.4356], ["Sb", 0.8843, 0.6325, 0.4383], ["Ga", 0.9934, 0.2442, 0.3874], ["In", 0.2452, 0.9988, 0.3913], ["Ga", 0.0032, 0.7512, 0.3864], ["In", 0.246, 0.4986, 0.3884], ["Ga", 0.5003, 0.2494, 0.3869], ["In", 0.7547, 0.0067, 0.3873], ["Ga", 0.5013, 0.7533, 0.3863], ["In", 0.747, 0.4988, 0.3898], ["Sb", 0.1164, 0.125, 0.3388], ["Sb", 0.3836, 0.375, 0.3388], ["Sb", 0.1164, 0.625, 0.3388], ["Sb", 0.3836, 0.875, 0.3388], ["Sb", 0.6164, 0.125, 0.3388], ["Sb", 0.8836, 0.375, 0.3388], ["Sb", 0.6164, 0.625, 0.3388], ["Sb", 0.8836, 0.875, 0.3388], ["Ga", 0.0, 0.0, 0.2904], ["In", 0.25, 0.25, 0.2904], ["Ga", 0.0, 0.5, 0.2904], ["In", 0.25, 0.75, 0.2904], ["Ga", 0.5, 0.0, 0.2904], ["In", 0.75, 0.25, 0.2904], ["Ga", 0.5, 0.5, 0.2904], ["In", 0.75, 0.75, 0.2904], ["Sb", 0.1164, 0.375, 0.242], ["Sb", 0.3836, 0.125, 0.242], ["Sb", 0.1164, 0.875, 0.242], ["Sb", 0.3836, 0.625, 0.242], ["Sb", 0.6164, 0.375, 0.242], ["Sb", 0.8836, 0.125, 0.242], ["Sb", 0.6164, 0.875, 0.242], ["Sb", 0.8836, 0.625, 0.242], ["Ga", 0.0, 0.25, 0.1936], ["In", 0.25, 0.0, 0.1936], ["Ga", 0.0, 0.75, 0.1936], ["In", 0.25, 0.5, 0.1936], ["Ga", 0.5, 0.25, 0.1936], ["In", 0.75, 0.0, 0.1936], ["Ga", 0.5, 0.75, 0.1936], ["In", 0.75, 0.5, 0.1936], ["Sb", 0.1164, 0.125, 0.1452], ["Sb", 0.3836, 0.375, 0.1452], ["Sb", 0.1164, 0.625, 0.1452], ["Sb", 0.3836, 0.875, 0.1452], ["Sb", 0.6164, 0.125, 0.1452], ["Sb", 0.8836, 0.375, 0.1452], ["Sb", 0.6164, 0.625, 0.1452], ["Sb", 0.8836, 0.875, 0.1452], ["Ga", 0.0015, 0.997, 0.0956], ["In", 0.2588, 0.2402, 0.0957], ["Ga", 0.0056, 0.4974, 0.0969], ["In", 0.2521, 0.7484, 0.0926], ["Ga", 0.4942, 0.9965, 0.0953], ["In", 0.7581, 0.2448, 0.0963], ["Ga", 0.5051, 0.496, 0.0966], ["In", 0.7476, 0.7516, 0.0969], ["Sb", 0.134, 0.3762, 0.048], ["Sb", 0.3775, 0.107, 0.0427], ["Sb", 0.119, 0.883, 0.0428], ["Sb", 0.3939, 0.6146, 0.0427], ["Sb", 0.6225, 0.369, 0.0497], ["Sb", 0.8862, 0.1186, 0.046], ["Sb", 0.6204, 0.8849, 0.0452], ["Sb", 0.8735, 0.6109, 0.0514], ["Ga", 0.0293, 0.2326, 0.005], ["In", 0.2204, 0.0204, 0.982], ["Ga", 0.9468, 0.7849, 0.0172], ["In", 0.3211, 0.426, 0.0035], ["Ga", 0.5091, 0.2374, 0.003], ["In", 0.7291, 0.0313, 0.9913], ["Ga", 0.5628, 0.7075, 0.0078], ["In", 0.7441, 0.4926, 0.9956], ["Zr", 0.0865, 0.7123, 0.5773], ["O", 0.4253, 0.1278, 0.8123], ["O", 0.1969, 0.6607, 0.7623], ["O", 0.0288, 0.3118, 0.6976], ["Zr", 0.5115, 0.2687, 0.8222], ["N", 0.8576, 0.1121, 0.8392], ["O", 0.6087, 0.6148, 0.6779], ["N", 0.8554, 0.9622, 0.5197], ["O", 0.1383, 0.7925, 0.8249], ["O", 0.001, 0.2279, 0.9064], ["O", 0.1772, 0.6465, 0.5308], ["O", 0.5029, 0.7938, 0.5961], ["Zr", 0.3174, 0.0751, 0.654], ["O", 0.1573, 0.7327, 0.6821], ["O", 0.6263, 0.1985, 0.605], ["O", 0.8146, 0.4016, 0.6977], ["O", 0.4156, 0.1613, 0.6109], ["Zr", 0.5374, 0.0986, 0.5685], ["Zr", 0.2661, 0.6168, 0.7096], ["O", 0.2777, 0.0059, 0.7556], ["N", 0.1935, 0.2802, 0.6374], ["Zr", 0.8584, 0.6564, 0.8381], ["Zr", 0.5504, 0.6921, 0.5484], ["Zr", 0.3018, 0.3075, 0.592], ["O", 0.0167, 0.4359, 0.9009], ["O", 0.6357, 0.6181, 0.9757], ["O", 0.4649, 0.3507, 0.5942], ["Zr", 0.4583, 0.4109, 0.7355], ["Zr", 1.0, 0.6734, 0.6766], ["O", 0.0056, 0.091, 0.6784], ["Zr", 0.4356, 0.5375, 0.86], ["O", 0.6924, 0.9833, 0.7737], ["Zr", 0.9718, 0.8616, 0.7803], ["Zr", 0.9515, 0.4157, 0.7417], ["Zr", 0.3168, 0.5663, 0.553], ["N", 0.3986, 0.5632, 0.7395], ["Zr", 0.0086, 0.3907, 0.8401], ["O", 0.501, 0.0264, 0.9104], ["O", 0.7742, 0.997, 0.6776], ["Zr", 0.2461, 0.8634, 0.784], ["O", 0.2643, 0.9459, 0.8385], ["O", 0.3664, 0.7966, 0.752], ["Zr", 0.1747, 0.4781, 0.9036], ["N", 0.3955, 0.385, 0.8389], ["Zr", 0.6676, 0.6413, 0.91], ["O", 0.7477, 0.2532, 0.9107], ["Zr", 0.4533, 0.6688, 0.78], ["Zr", 0.5076, 0.6814, 0.6415], ["N", 0.1663, 0.4959, 0.84], ["O", 0.6086, 0.1565, 0.973], ["O", 0.6607, 0.7998, 0.9401], ["O", 0.1627, 0.9645, 0.6699], ["N", 0.4702, 0.9773, 0.536], ["Zr", 0.6325, 0.1433, 0.9114], ["N", 0.3211, 0.3063, 0.7545], ["O", 0.7727, 0.1852, 0.7586], ["O", 0.8419, 0.8238, 0.8248], ["O", 0.8744, 0.9959, 0.6034], ["Zr", 0.6944, 0.3044, 0.73], ["O", 0.2427, 0.9164, 0.5248], ["Zr", 0.6848, 0.4035, 0.8896], ["O", 0.4934, 0.01, 0.7496], ["Zr", 0.3604, 0.0387, 0.8766], ["O", 0.9817, 0.5491, 0.7134], ["O", 0.6555, 0.3528, 0.8283], ["Zr", 0.3732, 0.1428, 0.747], ["Zr", 0.0154, 0.122, 0.8127], ["N", 0.0526, 0.6112, 0.6237], ["O", 0.5622, 0.51, 0.898], ["N", 0.2861, 0.9792, 0.6017], ["O", 0.5645, 0.7888, 0.7659], ["O", 0.7974, 0.3904, 0.7736], ["O", 0.9299, 0.907, 0.9057], ["O", 0.9693, 0.702, 0.7851], ["O", 0.086, 0.8597, 0.6019], ["O", 0.4391, 0.1468, 0.6881], ["O", 0.7765, 0.8089, 0.6162], ["O", 0.3421, 0.4919, 0.909], ["N", 0.2404, 0.4586, 0.5879], ["Zr", 0.8196, 0.8395, 0.9411], ["Zr", 0.0425, 0.6972, 0.9214], ["O", 0.9366, 0.7301, 0.964], ["O", 0.4486, 0.5835, 0.5929], ["Zr", 0.7675, 0.8255, 0.6789], ["O", 0.6413, 0.6126, 0.5964], ["O", 0.0536, 0.0632, 0.5195], ["N", 0.5426, 0.273, 0.7606], ["O", 0.8247, 0.6579, 0.6624], ["O", 0.8115, 0.7152, 0.8964], ["Zr", 0.0265, 0.2267, 0.6426], ["O", 0.856, 0.2261, 0.5335], ["N", 0.8711, 0.2071, 0.6129], ["Zr", 0.3845, 0.3293, 0.9109], ["O", 0.2376, 0.1521, 0.7022], ["O", 0.4424, 0.3686, 0.6793], ["Zr", 0.3698, 0.8663, 0.5617], ["Zr", 0.6925, 0.5068, 0.7962], ["O", 0.1138, 0.8865, 0.751], ["Zr", 0.1283, 0.4605, 0.6309], ["O", 0.5619, 0.7266, 0.879], ["Zr", 0.8115, 0.0338, 0.7376], ["O", 0.134, 0.8152, 0.9157], ["O", 0.6659, 0.013, 0.589], ["N", 0.4176, 0.3226, 0.972], ["O", 0.9528, 0.2744, 0.7989], ["Zr", 0.5842, 0.4517, 0.5812], ["O", 0.2168, 0.3342, 0.9247], ["O", 0.0058, 0.6502, 0.8647], ["O", 0.6746, 0.9154, 0.8442], ["O", 0.7509, 0.6549, 0.7854], ["O", 0.372, 0.718, 0.6713], ["Zr", 0.0106, 0.957, 0.6405], ["N", 0.7398, 0.5482, 0.8546], ["O", 0.8104, 0.4995, 0.6086], ["O", 0.9659, 0.5067, 0.8013], ["Zr", 0.585, 0.8858, 0.8934], ["Zr", 0.1515, 0.1853, 0.9077], ["N", 0.2082, 0.4786, 0.6862], ["N", 0.8216, 0.8514, 0.739], ["O", 0.9973, 0.9495, 0.8319], ["O", 0.1431, 0.5942, 0.9415], ["Zr", 0.1167, 0.0442, 0.7283], ["O", 0.6988, 0.3681, 0.5526], ["N", 0.7266, 0.9952, 0.9194], ["O", 0.3734, 0.9326, 0.6753], ["O", 0.6255, 0.4543, 0.7318], ["O", 0.2601, 0.7489, 0.5964], ["Zr", 0.9281, 0.0985, 0.5581], ["O", 0.1091, 0.085, 0.8617], ["Zr", 0.1951, 0.3264, 0.7114], ["O", 0.1392, 0.2837, 0.8435], ["O", 0.5394, 0.2799, 0.8946], ["Zr", 0.7164, 0.8175, 0.7839], ["N", 0.7083, 0.7584, 0.5415], ["O", 0.853, 0.3602, 0.8602], ["N", 0.3562, 0.4414, 0.5128], ["O", 0.0011, 0.3697, 0.6107], ["O", 0.1284, 0.1536, 0.7708], ["N", 0.3986, 0.7256, 0.5263], ["O", 0.8428, 0.8818, 0.9994], ["Zr", 0.7477, 0.1193, 0.633], ["Zr", 0.5234, 0.2592, 0.6491], ["Zr", 0.1929, 0.046, 0.5562], ["O", 0.4729, 0.93, 0.845], ["Zr", 0.8608, 0.3628, 0.5773], ["O", 0.3681, 0.6568, 0.8298], ["O", 0.5921, 0.1468, 0.5139], ["O", 0.9238, 0.4424, 0.5301], ["Zr", 0.1286, 0.9232, 0.872], ["Zr", 0.2395, 0.3644, 0.8085], ["O", 0.6012, 0.8298, 0.6816], ["Zr", 0.8968, 0.3359, 0.9255], ["Zr", 0.1013, 0.6323, 0.8085], ["O", 0.255, 0.2021, 0.546], ["Zr", 0.5604, 0.0195, 0.8081], ["O", 0.54, 0.5495, 0.8074], ["O", 0.3265, 0.1923, 0.886], ["Zr", 0.4797, 0.8785, 0.718], ["O", 0.119, 0.3913, 0.7633], ["O", 0.6694, 0.2091, 0.6798], ["O", 0.6234, 0.1421, 0.8413], ["N", 0.2353, 0.017, 0.9178], ["Zr", 0.7958, 0.2487, 0.8192], ["N", 0.7747, 0.4677, 0.9348], ["O", 0.9313, 0.7101, 0.5606], ["O", 0.9467, 0.8331, 0.6704], ["O", 0.1225, 0.157, 0.9719], ["Zr", 0.7268, 0.5104, 0.6679], ["Zr", 0.7655, 0.9037, 0.5659], ["O", 0.0656, 0.0937, 0.5976], ["Zr", 0.8061, 0.6613, 0.5926], ["O", 0.6302, 0.4071, 0.6388], ["Zr", 0.8349, 0.9698, 0.862], ["Zr", 0.2498, 0.8327, 0.6481], ["N", 0.96, 0.0274, 0.7588], ["O", 0.929, 0.3187, 0.9831], ["O", 0.5608, 0.5423, 0.5238]]}, "definitions": "The barrier for holes is the channel's valence edge less the insulator's, and that for electrons is the insulator's conduction edge less the channel's. By our own rule, the glass's valence edge passes over one filled level for every 20 anions, which in oxides usually puts it 0.2 to 0.7 eV under the highest, and with nitrogen can put it further. Its conduction edge passes over up to as many empty levels that are spread over fewer than ten atoms.", "notes_on_the_results": {"caveats": ["The channel has next to no gap in this calculation, and any that the real one has would lower the barrier for electrons."]}, "run_times": ["r²SCAN and HSE06 on the channel's crystal in our DFT code (8 atoms): 296 s on 16 vCPUs (Intel Xeon).", "melt, quench and vibrations of the glass with PET-MAD, 6 runs (101 atoms): 2,112 to 2,162 s each on 4 vCPUs (AMD EPYC).", "r²SCAN relaxation of the glass in our DFT code, 6 runs (101 atoms): 88 to 740 s each on 16 vCPUs (AMD EPYC).", "levels of the glass in our DFT code, once with HSE06 and twice with dielectric-dependent PBE0, 6 runs (101 atoms): 194 to 850 s each on 16 vCPUs (AMD EPYC, Intel Xeon).", "melt and quench of the insulator on the channel with PET-MAD, 10 runs (265 atoms): 562 to 1,323 s each on 16 vCPUs (AMD EPYC, Intel Xeon).", "r²SCAN relaxation of the stack in our DFT code, 10 runs (265 atoms): 295 to 1,290 s each on 16 vCPUs (AMD EPYC, Intel Xeon)."]}